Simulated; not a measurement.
{"formula": "Cd4As2Br3", "space_group": "Pa-3", "property": "relaxed structure and ground state", "method": {"name": "r²SCAN0", "program": "dft", "in_general": "The crystal is relaxed with density functional theory in a plane-wave PAW code, using r²SCAN0, a hybrid of r²SCAN with a quarter of exact exchange, with spin. DFT starts from a learned potential's guess (PET-MAD or PET-OMat) where that lies near the starting structure, and from the starting structure too where the guess goes far. A few collinear magnetic orders are tried wherever a moment survives, and the relaxation keeps the starting symmetry unless such an order lowers it. All this is at 0 K, for perfectly ordered crystals, without zero-point energy, spin–orbit coupling, a Hubbard U or long-range dispersion forces. Here r²SCAN relaxes each crystal first and searches its magnetic orders. r²SCAN0 then relaxes it again on a coarser k-mesh, and its energy is corrected to the usual mesh by the change that r²SCAN shows between the two. In HSE06, where we tested it, that leaves an error of about 2 meV per atom in an insulator, and up to 20 in a metal. Where both functionals give a crystal no moments and a gap of over 0.15 eV, and r²SCAN shows that the coarser mesh displaces its structure, that is corrected in the same way.", "caveats": ["r²SCAN0 is meant for wide gaps. In our tests, those that it put under 5 eV were 0.8 eV too wide on average."]}, "values": {"volume_Å3_per_atom": 28.64, "density_g_per_cm3": 5.41, "formation_energy_eV_per_atom": -0.713, "band_gap_eV": 2.75, "least_direct_gap_eV": 2.75, "magnetic_order": "none"}, "structure": {"cell": {"a": 12.728}, "sites": [["Cd", "8c", 0.223, 0.223, 0.223], ["Cd", "24d", 0.0111, 0.7496, 0.4698], ["As", "8c", 0.1071, 0.1071, 0.1071], ["As", "8c", 0.4458, 0.4458, 0.4458], ["Br", "24d", 0.07, 0.7291, 0.6827]], "relaxed_in": "r²SCAN0", "starting_structure": "a measured one from the Crystallography Open Database", "before_relaxation": {"space_group": "Pa-3", "cell": {"a": 12.625}, "sites": [["Cd", "8c", 0.2197, 0.2197, 0.2197], ["Cd", "24d", 0.0124, 0.7491, 0.4737], ["As", "8c", 0.1024, 0.1024, 0.1024], ["As", "8c", 0.4452, 0.4452, 0.4452], ["Br", "24d", 0.0683, 0.738, 0.6875]]}}, "measured": ["Measured at 150 K: a = 12.625 Å (Kars et al., Acta Crystallographica E, 2014; COD 2239407). The relaxed volume is 2.5% larger. In the measured cell, the relaxed fractional coordinates put every atom within 0.13 Å of its measured place."], "notes_on_the_results": {"notes": ["Relaxed Cd₄As₂Br₃: space group Pa-3, 72 atoms in the primitive cell, 28.64 Å³ per atom, 5.41 g/cm³", "Neighbours: Cd1 has 1 As at 2.56 Å and 3 Br at 2.75 Å [CdAsBr₃, with angles of 90 and 125°]. Cd2 has 2 As at 2.55 and 2.57 Å and 2 Br at 2.82 and 2.95 Å [CdAs₂Br₂, with angles of 84 to 140°]. As1 has 4 Cd (3 at 2.55 and 1 at 2.56 Å). As2 has 1 As at 2.39 Å and 3 Cd at 2.57 Å. Br has 3 Cd (1 at 2.75, 1 at 2.82 and 1 at 2.95 Å). The shortest Cd–Cd distance is 3.87 Å.", "Formation energy: −0.713 eV per atom, from hcp Cd (space group P6_3/mmc), grey As (space group R-3m) and solid Br₂ (space group Cmce).", "Magnetism: no moments.", "r²SCAN had relaxed the crystal to 28.75 Å³ per atom.", "Band gap (r²SCAN0): 2.75 eV, direct, at Γ. On this structure r²SCAN's gap is 1.48 eV, and direct. r²SCAN0 is meant for wide gaps. In our tests, those that it put under 5 eV were 0.8 eV too wide on average."]}, "run_times": {"this_calculation": ["The learned potential PET-MAD, first guess at the structure, which DFT may not use (72 atoms): 17 s on 4 vCPUs (AMD EPYC).", "r²SCAN single point, 3 runs (72 atoms): from 33 s (4 k-points, spin-polarised) to 35 s (3×3×3 k-mesh) on 16 vCPUs, summing to 1.7 min.", "r²SCAN single point (72 atoms, 1 k-point): 29 s on 4 vCPUs (Intel Xeon).", "r²SCAN relaxation (72 atoms, 4 k-points, 4 steps): 50 s on 16 vCPUs (Intel Xeon).", "r²SCAN0 relaxation (72 atoms, 1 k-point, 4 steps): 96 s on 32 vCPUs (AMD EPYC).", "r²SCAN single point with band energies, 2 runs (72 atoms, 4 k-points): 15 s (bands at 2 k-points) and 31 s (bands at 6 k-points) on 16 vCPUs (AMD EPYC).", "r²SCAN0 single point (72 atoms, 4 k-points): 3.8 min on 32 vCPUs (Intel Xeon).", "Together these used 3.8 vCPU-hours."]}}